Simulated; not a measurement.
{"formula": "B", "space_group": "R-3m", "property": "band gap under pressure", "method": {"name": "r²SCAN, from cells of slightly less and more volume with the shape and atoms relaxed, at 0 K", "program": "dft", "known_error": "In our tests of r²SCAN on nine mostly stiff crystals without moments, the gap's dE/d ln V was on average 1.0 eV from the measured one and its dE/dP 7 meV per GPa, though a soft crystal's error per GPa can be many times that."}, "notes": ["The remaining notes are on the crystal's structure and ground state.", "The gap in r²SCAN is typically 20 to 30% too narrow, by our tests."], "caution": "The crystal's structure or ground state is in some doubt; see the notes after the results.", "structure": {"cell": {"a": 4.899, "c": 12.514}, "sites": [["B", "18h", 0.1185, 0.8815, 0.3914], ["B", "18h", 0.1371, 0.8629, 0.1424]], "relaxed_in": "r²SCAN", "starting_structure": "a measured one from the Crystallography Open Database"}, "values": {"gap_slope_with_pressure_meV_per_GPa": -13.6, "gap_slope_with_log_volume_eV": 2.92, "least_direct_gap_slope_with_log_volume_eV": 5.81, "hydrostatic_bulk_modulus_GPa": 214}, "measured": ["The measured bulk modulus is 224 GPa, by x-ray diffraction under pressure, on a single crystal (quoted by Chuvashova et al., Scientific Reports, 2017).", "Crystals usually soften as they warm, so a modulus that is measured at room temperature tends to lie below the true one at 0 K.", "Measured on B (β, R-3m): bulk modulus 185 GPa (fit to 10 GPa, neutron diffraction).", "Measured on B (phase not stated): bulk modulus 178 GPa.", "Measured on B (β-rhombohedral (R-105), R-3m): bulk modulus 185 GPa (neutron diffraction)."], "ground_state": {"method": "r²SCAN", "program": "dft", "energy_above_hull_meV_per_atom": 0, "band_gap_eV": 1.61, "magnetic_order": "none"}, "notes_on_the_results": {"notes": ["With 2% less and more volume (steps of 0.02 in ln V), and the shape and atoms relaxed, the pressure changes by +4.45 and −4.13 GPa, which is a bulk modulus of 214 GPa. Each 1% of volume changes a by 0.35% and c by 0.29%.", "The r²SCAN gap changes by −59 meV when squeezed and by +58 meV when stretched, so dE/d ln V is 2.92 eV and dE/dP is −13.6 meV per GPa.", "The least direct gap changes by −115 meV when squeezed and by +118 meV when stretched, so its dE/d ln V is 5.81 eV and its dE/dP is −27.1 meV per GPa.", "The remaining notes are on the crystal's structure and ground state.", "Learned potentials relaxed some other structures of this formula and put them higher, and DFT didn't calculate them, so one may still be lower."]}, "run_times": {"this_property": ["r²SCAN relaxation in a fixed cell, 5 runs (12 atoms, 432 k-points): from 1 s (1 step) to 6 s (3 steps) on 16 vCPUs, summing to 19 s.", "r²SCAN single point with band energies, 3 runs (12 atoms): from 2 s (5×5×5 k-mesh, bands at 35 k-points) to 2 s (100 k-points, bands at 36 k-points) on 4 vCPUs (AMD EPYC), summing to 6 s.", "Together these used 5.5 vCPU-minutes."]}}